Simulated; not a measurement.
{"property": "core-level binding energies and their shifts (XPS)", "surface": "Si₀.₅Ge₀.₅(100)-(2×1), with one Cl on each dimer atom", "species": "O (oxygen atom), adsorbed whole. It is bonded to 2 Si of the surface. Within the slab 1 Si–Si bond opened.", "structure_from": "r²SCAN+rVV10 in our DFT code relaxed it, after a search with a learned potential. It's the lowest structure found in which the adsorbate stays whole, and its reactions, which may lead lower, weren't searched for. In that functional it lies at -6.55 eV from the clean slab and the free adsorbate.", "series": ["Core levels after adsorption of single atoms on Si₀.₅Ge₀.₅(100)-(2×1), with one Cl on each dimer atom, changing the element", "Core levels after adsorption of OHx on Si₀.₅Ge₀.₅(100)-(2×1), with one Cl on each dimer atom, changing the number of H", "Core levels after adsorption of O on Si₀.₅Ge₀.₅(100), changing how the surface is ended"], "slab": "The slab was cut from the bulk crystal, with 7 atomic layers and an H-capped back. The lowest 2 layers and their H are held. Here its cell has 28 Si, 28 Ge, 16 H, 8 Cl and O in all, on 1.22 nm², which makes 0.82 of the added species per nm². The alloy is one random arrangement, with each layer half Ge and every dimer Si–Ge, whereas Ge gathers at a real face.", "definition": "A binding energy is the energy that takes one electron out of that atom's core shell, with the other electrons relaxed and the nuclei held, as in the main line of an X-ray photoelectron spectrum (XPS). It counts from the clean face's vacuum level, with the substrate's own lines held where they are on the clean face, as spectra are aligned in practice. A measured spectrum counts from the sample's Fermi level, and so lies several eV lower, so it's the distances between the lines here, the substrate's included, that compare with one. A shift is this line less the other, so that a positive one is a higher binding energy. Its initial-state part is the change in the depth of the shell's Kohn–Sham level without a hole, and its final-state part is the rest, which is negative where the hole is better screened. Satellites, multiplets and vibrations are left out.", "method": "Plane-wave PAW DFT in VASP 6.6.1, in r²SCAN, HSE06 and PBEsol, all on that one structure, with a cutoff of 450 eV, real-space projectors, Gaussian smearing of 0.05 eV, a shifted 2×2 mesh, and the Coulomb kernel cut off across the vacuum. The PAW files are Si_GW, Ge_d, H, Cl_GW and O. Each energy is the difference of two self-consistent total energies, with and without the hole (ΔSCF). The hole is spherical and has no spin, and the rest of the core is frozen. The runs have no spin. The electron leaves the slab. Our own classical correction turns the thin slab, with a hole in every cell, into a thick solid with one hole. It treats the hole as a charge in a layered dielectric (after Komsa and Pasquarello, Phys. Rev. Lett. 110, 095505, 2013), whose permittivity is the slab's own answer to a field in r²SCAN. With a hole the bands' fillings are held, with few or no empty bands, so VASP's warnings of too few bands and of their order are expected. The energy is minimised until a step gains under 3 meV, or for at most 16 steps (twice, if those still gain over 30), in PBEsol from the ground state's orbitals, and then in each other functional from the last one's. That aims at the state which grows out of the ground state, though where the hole pulls an empty level down, electrons can drift into it. Ge's 3d shell is in the valence, so a hole in its 3p shell stands in for one in 3d. HSE06 took one point of that mesh, plus r²SCAN's change from there to the whole mesh. Charges are Bader's, from critic2, and count the hole's own. They're only a rough guide to a shift, since a hole makes its atom's basin swell, and the border between two atoms of one element moves easily. So a species' gain of Bader electrons overstates what the hole draws from the slab, most of all where its atom is bonded to the surface. A bond here is a distance within about 0.4 Å of the sum of two covalent radii.", "scale": "The calculation gives only differences, so each functional is made to match one measured line of each element, which no shift depends on: O 1s at 539.9 eV in H2O gas (as given by Ozaki et al., 2016); Si 2p3/2 at 107.1 eV in SiH4 gas (our estimate from the 107.3 eV that Ozaki et al., 2016 give for Si 2p, which we take for the doublet's centre); Ge 3d5/2 at 36.85 eV in GeH4 gas (our estimate from the unresolved doublet's 36.9 eV in Perry and Jolly, 1973, on a later calibration).", "known_errors": "Our lab check was on bare and ended faces of Si, Ge, diamond and SiC, small organic molecules on Si and Ge, and bare III–V faces. r²SCAN missed 31 measured shifts between two lines of one element in one sample by 0.12 eV on average, or 25% of their mean size (HSE06 by 0.12 eV and PBEsol by 0.14 eV), and by 0.6 at most, and had the right sign in 24 of the 25 of 0.2 eV or more. It missed 6 distances between lines of unlike elements by 0.17 eV on average, or 0.06% (HSE06 by 0.16 eV and PBEsol by 0.24 eV), and by 0.3 at most. In a change of those from one species or surface to another it missed by 0.23 eV, or 25% of the changes' mean size. That met our own marks. On the molecules by which we chose the PAW files, r²SCAN's shifts differed on average from those of all-electron PySCF, whose whole core relaxes, by 0.03 eV for O (2%; 8 molecules; 0.05 eV in the final-state part alone), 0.18 eV for Si (7%; 6 molecules; 0.11 eV in the final-state part alone) and 0.04 eV for Ge (1%; 5 molecules; 0.10 eV in the final-state part alone). In tests on a few insulators and semiconductors, a line moved by 0.03 eV on average and 0.16 at most with the holes twice as far apart, at the same coverage (21 holes, in PBEsol); by 0.03 eV on average and 0.10 at most with a thicker slab (9 holes, in PBEsol); by 0.01 eV on average and 0.08 at most with a finer k-mesh (15 holes, in PBEsol); by 0.03 eV on average and 0.13 at most with a cutoff of 600 eV and exact projectors (9 holes, in r²SCAN). Between our thin slabs of one compound, the distance of the substrate's own lines from each other varies by up to about 0.4 eV (0.7 in SrTiO₃). No shift of a surface species from a free molecule was checked against measurements, and such a one also has the error of the face's vacuum level. The lines are for this coverage, and include the field of the species in the other cells. In three PBEsol tests outside metals, a quarter of the coverage moved a line by 0.14 to 0.37 eV, or 14 to 27% of the species' change to the vacuum level. A line also depends on its structure: bonds 0.02 Å shorter moved one molecule's Hf 4f by 0.22 eV.", "substrate": {"about": "Its own lines are of a hole on one atom near the clean slab's middle, which is only 6 Å under its outermost atoms, moved by their initial-state shifts to the mean of that element's atoms there.", "binding_energy_eV": {"Si 2p3/2": {"r²SCAN": 105.31, "HSE06": 105.43, "PBEsol": 105.36}, "Ge 3d5/2": {"r²SCAN": 34.98, "HSE06": 35.11, "PBEsol": 34.96}}, "standard_deviation_of_those_atoms'_levels_in_r²SCAN_eV": {"Si": 0.14, "Ge": 0.1}, "electronic_permittivity_in_the_slab's_middle_in_r²SCAN": 12.4, "change_of_the_vacuum_level_from_the_clean_face's_in_r²SCAN_eV": 0.0}, "lines": [{"line": "O 1s", "atom": "O1", "which_is": "O, bonded to 2 Si of the surface", "atoms_like_it_with_itself": 1, "bond_lengths_ang": {"surface Si": [1.63, 1.65]}, "height_over_the_clean_face's_outermost_heavy_atom_ang": -2.2, "binding_energy_eV": {"r²SCAN": 537.17, "HSE06": 537.12, "PBEsol": 537.12}, "shifts": [{"from": "free H2O's O bonded to 2 H", "eV": {"r²SCAN": -2.73, "HSE06": -2.78, "PBEsol": -2.78}, "initial-state_part_in_r²SCAN_eV": 1.59, "final-state_part_in_r²SCAN_eV": -4.32}], "in_r²SCAN": {"bader_charge_without_and_with_the_hole_e": [-1.64, -0.97], "species'_gain_of_bader_electrons_with_the_hole": 0.34, "correction_for_the_hole's_images_already_included_eV": 2.39}}, {"line": "Si 2p3/2", "atom": "Si2", "which_is": "surface Si bonded to 2 Si and Ge, and to O of the species", "atoms_like_it_with_itself": 1, "bond_lengths_ang": {"Si": [2.36, 2.37], "Ge": [2.38], "species O": [1.65]}, "height_over_the_clean_face's_outermost_heavy_atom_ang": -3.4, "binding_energy_eV": {"r²SCAN": 106.04, "HSE06": 106.16, "PBEsol": 106.01}, "shifts": [{"from": "the substrate's own line", "eV": {"r²SCAN": 0.73, "HSE06": 0.72, "PBEsol": 0.65}, "initial-state_part_in_r²SCAN_eV": 0.37, "final-state_part_in_r²SCAN_eV": 0.36}], "in_r²SCAN": {"bader_charge_without_and_with_the_hole_e": [1.01, -0.05], "correction_for_the_hole's_images_already_included_eV": 2.34}}, {"line": "Si 2p3/2", "atom": "Si3", "which_is": "surface Si bonded to Cl and 2 Ge, and to O of the species", "atoms_like_it_with_itself": 1, "bond_lengths_ang": {"Cl": [2.03], "Ge": [2.38, 2.46], "species O": [1.63]}, "height_over_the_clean_face's_outermost_heavy_atom_ang": -1.7, "binding_energy_eV": {"r²SCAN": 106.89, "HSE06": 106.99, "PBEsol": 106.78}, "shifts": [{"from": "the substrate's own line", "eV": {"r²SCAN": 1.59, "HSE06": 1.56, "PBEsol": 1.41}, "initial-state_part_in_r²SCAN_eV": 1.0, "final-state_part_in_r²SCAN_eV": 0.59}], "in_r²SCAN": {"bader_charge_without_and_with_the_hole_e": [1.81, 1.2], "correction_for_the_hole's_images_already_included_eV": 2.43}}], "agreement_of_the_functionals": {"shifts_whose_sign_they_agree_on": 3, "shifts_whose_sign_they_disagree_on": 0, "their_mean_span": "0.10 eV, or 6% of the shifts' mean size"}, "clean_face's_top_atoms'_binding_energies_in_r²SCAN_eV": ["Si bonded to Cl and 3 Ge, 2.0 Å deep: 106.12", "Si bonded to Cl, Si and 2 Ge, 2.1 Å deep: 106.08", "Si bonded to Cl, 2 Si and Ge, 2.1 Å deep: 106.07"], "structure": {"about": "In Å, with z along the outward normal. The atoms with lines are numbered, and the rest of the species and the slab's nearest atoms follow.", "cell_ang": [[11.067, 0.0, 0.0], [0.0, 11.067, 0.0], [0.0, 0.0, 22.0]], "atoms": ["O1 0.00 0.00 0.00", "Si2 0.85 0.74 -1.20", "Si3 -0.32 -1.53 0.45", "Cl -0.83 -1.52 2.42", "Si -0.64 2.07 -2.45", "Si 2.05 -0.75 -2.62", "Ge -2.02 -2.28 -1.04", "Ge 2.70 1.58 0.05", "Ge 1.59 -3.05 0.17", "Cl 2.01 2.03 2.04"]}, "run_times": ["the ground state of a slab in VASP, in PBEsol and then r²SCAN, with its answer to a field (81 atoms): 788 s on 16 vCPUs (AMD EPYC).", "the ground state of a slab in VASP, in PBEsol and then r²SCAN and then HSE06 (81 atoms): 1,476 s on 16 vCPUs (Intel Xeon).", "a core hole of a slab in VASP, in PBEsol and then r²SCAN, 3 runs (81 atoms): 352 to 489 s each on 16 vCPUs (AMD EPYC, Intel Xeon).", "a core hole of a slab in VASP, in PBEsol and then r²SCAN and then HSE06, 3 runs (81 atoms): 867 to 1,101 s each on 16 vCPUs (AMD EPYC, Intel Xeon)."]}